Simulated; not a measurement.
{"film": "amorphous In–Ga–Zn oxide (In:Ga:Zn = 1:3:6)", "defect": "an oxygen vacancy", "method": "Plane-wave PAW DFT in VASP 6.6.1, with the potentials In_d, Ga_d_GW, Zn, O and H, at 450 eV, in a periodic amorphous cell of about 72 metal atoms, made self-consistent at the one k-point (¼, ¼, ¼). Each run begins with a rough one in PBEsol, which in a charged cell gives a BRMIX warning, as it starts from neutral atoms. Every run is a single point at a structure that r²SCAN relaxed in our DFT code, in a cell that a learned potential had quenched. A defect's structure is a minimum from a search about one site. It needn't be the lowest there, nor its charge the stable one. The cell has one defect for about 100 O, and a uniform background cancels any charge. Its O are matched to the perfect film's by the least movement, which also names any vacant site, and a distance from the defect is from the nearest of that site and its H. r²SCAN and LAK are meta-GGAs, and HSE06 is a screened hybrid. A hyperfine coupling, as ESR or ENDOR sees it, is between the cell's one unpaired electron and a nucleus, with the atoms at rest, scalar relativity and no spin–orbit coupling. It has an isotropic (Fermi contact) part and a dipolar one, and its principal values include both. The core's polarisation is included for O, and left out for the metals. The nuclear g-factors are 5.586 for ¹H, −0.758 for ¹⁷O, 1.231 for ¹¹⁵In, 1.344 for ⁶⁹Ga and 0.350 for ⁶⁷Zn, from PySCF's table. An atom's spin is that within its own sphere, so the atoms' spins add up to less than one, and H's small sphere holds only about 37% of a neutral H atom's. The spread is the share of the atoms over which the spin lies, by the participation ratio of their spins' sizes. The pattern's standard deviation is that in field of all the ESR lines together, resolved splittings included, from the couplings of all the cell's In, Ga and H, taken as those isotopes, over all directions, at a g of 2 and in a much greater field. It isn't one line's width, and where one nucleus gives most of it, ESR may see separate lines. In, Ga and Zn count as bonded to O within 2.65, 2.35 and 2.5 Å, and to H within 2.45, 2.2 and 2.25, and H to O within 1.3.", "film's_making": "The film is modelled by 8 cubic, periodic and stoichiometric cells of 154 atoms, with no surface and no hydrogen of their own. A learned potential cooled each from a melt, at 10 K/ps from 1,900 to 700 K, at no pressure. r²SCAN relaxed the cells to zero pressure, though a cube keeps a shear stress of about 1 GPa, and aged them: it put a vacancy (neutral, and +2) or a proton at each O, or a hydride beside each metal atom, relaxed, undid that and relaxed again, and kept any form that was over 0.04 eV lower with no O–O or metal–metal bond. A wider search can still find lower ones. A sputtered or ALD film isn't made so, and its structure may differ.", "known_errors": "Such a form is almost never the stable one, and many sites have none. Of about 2,100, 99% lay over the mean of the two neighbouring charges in HSE06, and a neutral H atom by 1.7 to 3.2 eV. In eight small radicals in r²SCAN, each element's largest principal values were on average within 3% of those of PySCF with all electrons. In another, whose spin lies in a p orbital of O, r²SCAN's isotropic part there was 50% too large, and HSE06's 4%. At a Zn with spin in its d shell, the core's term that is left out can exceed the isotropic coupling. In six defects' cells in r²SCAN, four k-points moved the largest isotropic coupling by at most 3%, though in three the gap closed, so a larger cell, which wasn't tried, might not hold the electron so. LAK's and HSE06's values are at r²SCAN's structure, and would differ at their own. No second code has repeated a film.", "lab_check": "Against the largest principal values at ten nuclei, of interstitial Zn in ZnSe, H in CaF₂, muonium in MgO and the radicals ZnH, GaO and InO, HSE06's median miss was 5%, with eight within 30%, which passes our bars of 15% and three quarters. r²SCAN's was 5%, and LAK's 6%. But the only Ga and In among them, in GaO and InO, were 46 and 68% too small in HSE06, 30 and 44% in r²SCAN, and 10 and 12% in LAK. We found no measured coupling of a vacancy, or in a film.", "series": "Hyperfine couplings: oxygen vacancies in amorphous In–Ga–Zn oxide (In:Ga:Zn = 1:3:6)", "cell": {"name": "cell 7, site 151", "atoms_with_no_defect": "In7 Ga21 Zn42 O84", "side_Å": 12.59, "film's_density_g/cm³": 5.44}, "charge": "+1", "metals_about_the_vacant_site_in_the_perfect_film": "InGaZn2", "atoms_within_4_Å_of_the_defect_or_described_below,_by_their_numbers_in_this_cell,_xyz_in_Å": "the vacant site: 0.00 0.00 0.00; O 129: -1.42 -0.45 -0.35; Ga 12: 1.55 0.97 -0.14; In 4: -0.03 -1.99 -0.39; Zn 32: -1.47 0.29 1.50; Zn 37: -0.82 0.72 -1.83; O 89: 0.90 1.88 -1.65; O 143: 1.25 1.98 1.37; O 75: 1.07 -2.38 1.27; O 84: -2.50 1.88 1.04; O 151: -1.84 -1.48 2.36; O 96: 3.34 0.52 -0.08; O 131: -0.14 -0.04 -3.46; Zn 46: -3.11 -1.58 -0.19; O 98: 0.75 -2.66 -2.13; O 144: -2.49 1.60 -2.06; O 112: -1.36 1.17 3.25; O 88: -1.67 -3.34 -0.29; Zn 55: 0.53 -2.09 3.12; Zn 58: 0.37 3.76 1.06; Ga 25: -3.47 1.85 -0.48; Zn 47: 0.74 3.91 -2.00", "electrons": "one more than O²⁻, OH⁻, H⁻ and H₂ need", "spin's_spread": {"r²SCAN": 0.047, "LAK": 0.046, "HSE06": 0.04}, "atom_with_the_most_spin_in_its_sphere": {"r²SCAN": "Ga 12", "LAK": "Ga 12", "HSE06": "Ga 12"}, "nuclei,_which_are_any_H_and_the_atoms_with_the_most_spin_or_contact_density": [{"nucleus": "⁶⁹Ga of atom 12", "neighbours": "O at 1.83, 1.84 and 1.88 Å; nearest metal Zn at 2.92 Å", "from_the_defect_Å": 1.84, "in_the_perfect_film": "O at 1.82, 1.84, 1.85 and 1.86 Å; nearest metal Zn at 2.94 Å", "moved_from_there_Å": 0.24, "spin_in_s,_p_and_d": {"r²SCAN": "0.094 0.094 0.009", "LAK": "0.097 0.094 0.008", "HSE06": "0.097 0.098 0.011"}, "isotropic_coupling_MHz": {"r²SCAN": 1827, "LAK": 1892, "HSE06": 1861}, "principal_values_MHz": {"r²SCAN": [1763, 1765, 1954], "LAK": [1822, 1824, 2029], "HSE06": [1794, 1795, 1994]}}, {"nucleus": "¹⁷O of atom 89", "neighbours_(and_how_many_O_each_metal_has)": "Ga at 1.88 Å (3 O), Zn at 2.07 Å (4 O), Zn at 2.08 Å (4 O), In at 2.20 Å (5 O)", "from_the_defect_Å": 2.66, "in_the_perfect_film": "Ga at 1.85 Å (4 O), Zn at 2.01 Å (4 O), In at 2.15 Å (5 O), Zn at 2.32 Å (5 O)", "moved_from_there_Å": 0.12, "spin_in_s,_p_and_d": {"r²SCAN": "0.008 0.056 0.000", "LAK": "0.008 0.059 0.000", "HSE06": "0.009 0.055 0.000"}, "isotropic_coupling_MHz": {"r²SCAN": -73.4, "LAK": -74.4, "HSE06": -76.6}, "principal_values_MHz": {"r²SCAN": [-62.0, -62.2, -95.9], "LAK": [-63.5, -63.7, -96.1], "HSE06": [-64.6, -65.2, -99.8]}}, {"nucleus": "¹⁷O of atom 129", "neighbours_(and_how_many_O_each_metal_has)": "Zn at 1.98 Å (4 O), Zn at 1.99 Å (4 O), Zn at 2.03 Å (5 O), In at 2.08 Å (4 O)", "from_the_defect_Å": 1.53, "in_the_perfect_film": "Zn at 1.92 Å (4 O), Zn at 1.99 Å (4 O), Zn at 2.07 Å (5 O), In at 2.14 Å (5 O)", "moved_from_there_Å": 1.33, "spin_in_s,_p_and_d": {"r²SCAN": "0.008 0.052 0.000", "LAK": "0.008 0.056 0.000", "HSE06": "0.009 0.050 0.000"}, "isotropic_coupling_MHz": {"r²SCAN": -75, "LAK": -76, "HSE06": -82}, "principal_values_MHz": {"r²SCAN": [-64, -64, -96], "LAK": [-65, -66, -96], "HSE06": [-70, -71, -103]}}, {"nucleus": "¹¹⁵In of atom 4", "neighbours": "O at 2.02, 2.03, 2.08 and 2.12 Å; nearest metal Zn at 3.11 Å", "from_the_defect_Å": 2.03, "in_the_perfect_film": "O at 2.06, 2.10, 2.14, 2.14 and 2.18 Å; nearest metal Zn at 3.01 Å", "moved_from_there_Å": 0.44, "spin_in_s,_p_and_d": {"r²SCAN": "0.009 0.008 0.007", "LAK": "0.007 0.007 0.007", "HSE06": "0.011 0.010 0.008"}, "isotropic_coupling_MHz": {"r²SCAN": 282, "LAK": 211, "HSE06": 302}, "principal_values_MHz": {"r²SCAN": [264, 265, 316], "LAK": [191, 193, 248], "HSE06": [281, 282, 341]}}, {"nucleus": "⁶⁷Zn of atom 47", "neighbours": "O at 1.93, 1.95, 2.01 and 2.07 Å; nearest metal Zn at 3.09 Å", "from_the_defect_Å": 4.46, "in_the_perfect_film": "O at 1.92, 1.96, 2.01 and 2.02 Å; nearest metal Ga at 3.09 Å", "moved_from_there_Å": 0.06, "spin_in_s,_p_and_d": {"r²SCAN": "0.003 0.004 0.002", "LAK": "0.003 0.004 0.002", "HSE06": "0.003 0.004 0.001"}, "isotropic_coupling_MHz": {"r²SCAN": 14.7, "LAK": 13.3, "HSE06": 13.6}, "principal_values_MHz": {"r²SCAN": [13.6, 13.8, 16.8], "LAK": [12.2, 12.4, 15.4], "HSE06": [12.7, 12.8, 15.5]}}, {"nucleus": "⁶⁷Zn of atom 46", "neighbours": "O at 1.93, 1.95, 2.03, 2.27 and 2.37 Å; nearest metal Zn at 2.99 Å", "from_the_defect_Å": 3.49, "in_the_perfect_film": "O at 1.87, 1.92, 2.03 and 2.13 Å; nearest metal Zn at 2.80 Å", "moved_from_there_Å": 0.81, "spin_in_s,_p_and_d": {"r²SCAN": "0.003 0.003 0.001", "LAK": "0.003 0.003 0.001", "HSE06": "0.003 0.003 0.001"}, "isotropic_coupling_MHz": {"r²SCAN": 15.4, "LAK": 14.7, "HSE06": 14.2}, "principal_values_MHz": {"r²SCAN": [14.6, 14.8, 16.8], "LAK": [13.8, 14.1, 16.1], "HSE06": [13.5, 13.6, 15.5]}}], "ESR_pattern's_standard_deviation_mT": {"whole": {"r²SCAN": 78.7, "LAK": 78.8, "HSE06": 80.7}, "without_the_nucleus_that_adds_most": {"r²SCAN": 29.3, "LAK": 22.0, "HSE06": 31.3}}, "run_times": ["r²SCAN single point with spin, and hyperfine couplings, in VASP (153 atoms): 1,230 s on 16 vCPUs (AMD EPYC).", "LAK single point with spin, and hyperfine couplings, in VASP (153 atoms): 2,309 s on 16 vCPUs (AMD EPYC).", "HSE06 single point with spin, and hyperfine couplings, in VASP (153 atoms): 3,685 s on 32 vCPUs (AMD EPYC)."]}